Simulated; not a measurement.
{"formula": "CrMn2Rh9", "space_group": "P4/mmm", "property": "electric field gradients and quadrupole couplings", "method": {"name": "r²SCAN", "program": "dft", "known_error": "In our tests on 74 crystals, none a known magnet or with a U, 83 quadrupole couplings lay typically 10% from the measured ones, but small ones can be far off, and in four salts with nearly degenerate d orbitals Fe's Mössbauer splittings were mostly 1.6 to 3 times too large."}, "notes": ["The gradients are for atoms at rest. Vzz is the tensor's principal value of largest size. A coupling is the size of eQVzz/h, for the isotope's tabulated quadrupole moment Q (Stone, IAEA, INDC(NDS)-0833, 2021). A site's number counts its element's sites in the structure's order.", "The remaining notes are on the crystal's structure and ground state.", "r²SCAN puts the magnetic metals Cr, Fe and Co too low in energy beside many of their compounds, so one that has been made can seem unstable, most of all where that element is among its competing phases.", "r²SCAN can give a metal moments that are too large, or that the real one lacks, and can choose the wrong order."], "caution": "Some of these results are doubtful; see the notes after them.", "values": {"sites": {"Cr": {"Vzz_1e21_V_per_m2": -0.41, "asymmetry": 0.0, "isotope": "53Cr", "quadrupole_coupling_size_MHz": 1.5, "highest_NQR_line_MHz": 0.751}, "Mn": {"Vzz_1e21_V_per_m2": -0.73, "asymmetry": 0.0, "Vzz_axis": "along c", "isotope": "55Mn", "quadrupole_coupling_size_MHz": 5.86, "highest_NQR_line_MHz": 1.76}, "Rh1": {"Vzz_1e21_V_per_m2": -2.77, "asymmetry": 0.0}, "Rh2": {"Vzz_1e21_V_per_m2": -0.66, "asymmetry": 0.64}, "Rh3": {"Vzz_1e21_V_per_m2": -1.5, "asymmetry": 0.0}, "Rh4": {"Vzz_1e21_V_per_m2": -2.06, "asymmetry": 0.47}}}, "structure": {"cell": {"a": 3.787, "c": 11.418}, "sites": [["Cr", "1a", 0, 0, 0], ["Mn", "2g", 0, 0, 0.3331], ["Rh", "1c", 0.5, 0.5, 0], ["Rh", "2e", 0, 0.5, 0.5], ["Rh", "2h", 0.5, 0.5, 0.3324], ["Rh", "4i", 0, 0.5, 0.1635]], "relaxed_in": "r²SCAN", "starting_structure": "a calculated one from the Alexandria database"}, "ground_state": {"method": "r²SCAN", "program": "dft", "energy_above_hull_meV_per_atom": 5, "magnetic_order": "ferrimagnetic", "kind_of_order_is_decided_in_this_method": false}, "notes_on_the_results": {"notes": ["At Mn, a coarser mesh of k-points changes the gradient by 9%.", "By Löwdin's projections, Mn's d orbitals hold 5.53 electrons, and dxy + dx²−y² − (dxz + dyz)/2 − dz² is −0.05, with z along the axis of Vzz. These counts move charge from anions to cations, so they compare only between sites with like neighbours, and to about 0.03 electron. A positive imbalance makes Vzz more positive, but uneven p orbitals, which aren't counted, often outweigh it.", "At Cr, Rh1, Rh2, Rh3 and Rh4, a coarser mesh of k-points may change the gradient by up to a quarter, or by 0.04 × 10²¹ V/m² where it is small.", "The gradients are those of the magnetic state, whose order, uneven filling of the orbitals or slight distortion can give a site a gradient or an asymmetry that the structure's symmetry forbids. Where it makes a site's atoms differ, the largest is given. Vzz runs from −0.73 to −0.43 at Mn, from −1.50 to −1.15 at Rh3 and from −2.06 to +1.37 at Rh4. An NQR line leaves out the hyperfine field of that order, which would split it.", "The remaining notes are on the crystal's structure and ground state.", "The magnetic order is undecided, since most of the net moment is that of Cr spins, alone or in chains or layers, on which the other spins' couplings largely cancel, and no order was obtained that differs only in that these alternate.", "In its magnetic order, a distortion shifts atoms by up to 0.03 Å, which is averaged out in the structure that is given."]}, "run_times": {"this_property": ["r²SCAN single point with electric field gradients, 2 runs (12 atoms, spin-polarised): 48 s (486 k-points) and 99 s (1,152 k-points) on 16 vCPUs (AMD EPYC).", "r²SCAN single point (12 atoms, 588 k-points, spin-polarised): 68 s on 16 vCPUs (AMD EPYC).", "Together these used 57 vCPU-minutes."]}}